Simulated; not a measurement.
{"formula": "La3NiPt2", "space_group": "Pnma", "property": "electric field gradients and quadrupole couplings", "method": {"name": "r²SCAN", "program": "our DFT code", "known_error": "These runs use's own PAW data, which differ from the ground state's."}, "notes": ["The gradients are for atoms at rest. Vzz is the tensor's principal value of largest size. A coupling is the size of eQVzz/h, for the isotope's tabulated quadrupole moment Q (Stone, IAEA, INDC(NDS)-0833, 2021). A site's number counts its element's sites in the structure's order.", "Spin–orbit coupling is left out, which can move the gradients at and beside Pt. In our tests it moved some heavy elements' by next to nothing, and Bi's in Bi₂Se₃ by over half.", "At La1, La2, La3 and Ni, a coarser mesh of k-points may change the gradient by up to a quarter, or by 0.04 × 10²¹ V/m² where it is small."], "caution": "Some of these results are doubtful; see the notes after them.", "structure": {"cell": {"a": 11.939, "b": 4.124, "c": 12.171}, "sites": [["La", "4c", 0.0574, 0.25, 0.1251], ["La", "4c", 0.2153, 0.25, 0.8085], ["La", "4c", 0.3773, 0.25, 0.0563], ["Ni", "4c", 0.1232, 0.25, 0.3736], ["Pt", "4c", 0.3181, 0.25, 0.488], ["Pt", "4c", 0.4881, 0.25, 0.8085]], "relaxed_in": "r²SCAN", "starting_structure": "a calculated one from the Alexandria database"}, "values": {"sites": {"La1": {"Vzz_1e21_V_per_m2": -7.85, "asymmetry": 0.69, "isotope": "139La", "quadrupole_coupling_size_MHz": 39.1, "highest_NQR_line_MHz": 7.95}, "La2": {"Vzz_1e21_V_per_m2": 5.61, "asymmetry": 0.98, "isotope": "139La", "quadrupole_coupling_size_MHz": 28.0, "highest_NQR_line_MHz": 5.37}, "La3": {"Vzz_1e21_V_per_m2": 11.5, "asymmetry": 0.26, "isotope": "139La", "quadrupole_coupling_size_MHz": 57.4, "highest_NQR_line_MHz": 12.2}, "Ni": {"Vzz_1e21_V_per_m2": 4.51, "asymmetry": 0.19, "isotope": "61Ni", "quadrupole_coupling_size_MHz": 17.7, "highest_NQR_line_MHz": 8.89}, "Pt1": {"Vzz_1e21_V_per_m2": 19.2, "asymmetry": 0.79, "Vzz_axis": "along b"}, "Pt2": {"Vzz_1e21_V_per_m2": 21.3, "asymmetry": 0.12, "Vzz_axis": "at 87° to its shortest bond (to Ni)"}}}, "ground_state": {"method": "r²SCAN", "program": "our DFT code", "energy_above_hull_meV_per_atom": 22, "magnetic_order": "none"}, "notes_on_the_results": {"notes": ["By Löwdin's projections in our DFT code, Pt1's d orbitals hold 8.99 electrons, and dxy + dx²−y² − (dxz + dyz)/2 − dz² is −0.01, with z along the axis of Vzz; Pt2's d orbitals hold 9.03 electrons, and dxy + dx²−y² − (dxz + dyz)/2 − dz² is −0.03, with z along the axis of Vzz. These counts move charge from anions to cations, so they compare only between sites with like neighbours, and to about 0.03 electron. A positive imbalance makes Vzz more positive, but uneven p orbitals, which aren't counted, often outweigh it.", "The gradient at Pt1 and Pt2 is what is left of large parts that cancel.", "The gradient at Ni is less sure than the known error says. In our repeats of gradients over 0.3 × 10²¹ V/m² that passed our other checks, our DFT code's and VASP's sizes differed by over a quarter at 17 of 48 sites of Ni, against 4% of the sites of most other elements.", "We haven't compared a gradient at Pt1 and Pt2 with measurement, so the known error doesn't cover it.", "Where the asymmetry is near 1, Vzz's sign and axis say little."]}, "run_times": {"this_property": ["Our DFT code, r²SCAN single point with electric field gradients (24 atoms, 320 k-points): 3.1 min on 16 vCPUs (Intel Xeon).", "Our DFT code, r²SCAN single point with electric field gradients on a coarser k-mesh as a check (24 atoms, 144 k-points): 71 s on 4 vCPUs (Intel Xeon).", "Our DFT code, r²SCAN single point (24 atoms, 144 k-points): 72 s on 16 vCPUs (Intel Xeon).", "Together these used 74 vCPU-minutes."]}}